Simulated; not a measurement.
{"formula": "Nb3B2", "space_group": "P4/mbm", "property": "Seebeck coefficient against doping and temperature", "of": {"carriers": "electrons"}, "method": {"name": "Boltzmann equation at a constant relaxation time, on HSE06's bands with spin–orbit coupling, as our own script fitted them to its levels and r²SCAN's", "program": "The DFT code and BoltzTraP2 26.3.1", "known_error": "In our tests on five undoped semimetals at 300 K, it had the wrong sign in two, and missed the measured coefficients by 8 to 79 μV/K, while it gave another, Fe₂VAl, a false gap of about 1 eV. In later tests with the DFT code on ScAs and WSi₂, whose bands overlap by over 1 eV, it had the right signs, and missed their small coefficients by up to 7 μV/K. Our only test on a doped crystal whose bands overlap by over 0.1 eV in r²SCAN was Cu₃SbSe₄, which is really a semiconductor, and there it missed measured coefficients by up to 370 μV/K."}, "notes": ["Each mass is that of one parabolic band with as many electrons and the same conductivity or Seebeck coefficient. Those are of the electrons alone, and count the undoped crystal's own among them. The Seebeck mass is null where no such band was found.", "The values without an axis are for grains of all orientations side by side.", "While one sign of carrier conducts, the coefficient depends on how the relaxation time changes with energy, and not on its length. The second set of values has scattering in proportion to the density of states, which in doped crystals missed measurements by more, nearly always falling short, and sometimes had the wrong sign. Among undoped semimetals it had the measured sign in CoSi, NbP, NbAs, TaAs and ScAs, but on r²SCAN's bands not in Fe₂VAl.", "Doping only moves the Fermi level in the static crystal's bands, which is crude at 10²¹ per cm³. Phonon drag and polarons are left out, and whether the crystal can be so doped or so heated isn't calculated."], "caution": "Some of these results are doubtful; see the notes after them.", "structure": {"cell": {"a": 6.206, "c": 3.296}, "sites": [["Nb", "2a", 0, 0, 0], ["Nb", "4h", 0.1784, 0.6784, 0.5], ["B", "4g", 0.3946, 0.8946, 0]], "relaxed_in": "r²SCAN", "starting_structure": "a calculated one from the Materials Project"}, "values": {"seebeck_coefficient_microvolt_per_K": null}, "ground_state": {"method": "r²SCAN", "program": "dft", "energy_above_hull_meV_per_atom": 0, "magnetic_order": "none"}, "notes_on_the_results": {"notes": ["The fit to HSE06's levels misses by more than our check allows. The interpolation misses further points by about 12 meV, which is more than our check allows. So the figures are only a guide, and aren't counted as this crystal's values.", "The bands are r²SCAN's, corrected by a fit to HSE06's own levels at 66 k-points. Near the edges the fit misses a point that is left out of it by about 31 meV, on average.", "The bands have an overlap of 2.56 eV, against an overlap of 2.13 eV in r²SCAN with spin–orbit coupling. A narrow gap or an overlap can change much with the method, and these results with it. HSE06 was made self-consistent on a thin k-mesh, which can widen a narrow gap by about 0.05 eV.", "Within 0.3 eV of their bottom, the conduction bands have minima at a point near k = (0.5, 0.5, 0.41) (2 valleys) and at A (one valley, 0.18 eV higher). Here k is in the reciprocal axes of the conventional cell. Valleys with a barrier of under 15 meV between them count as one.", "BoltzTraP2 interpolated the bands from 742 k-points that symmetry leaves distinct, and misses further points in and around the overlap by about 12 meV.", "If the real crystal has a gap, even HSE06 may leave it too narrow or closed, since the structure was relaxed without one, which can move the bonds that set it.", "The undoped crystal's own electrons and holes change the coefficient by 10 μV/K or more up to 10²¹ per cm³ at 300 K, up to 10²¹ at 600 K and up to 10²¹ at 900 K, and the second set's often at heavier doping and lower temperature too. Those values, of which some even have their sign reversed, hang on the overlap, and on giving electrons and holes the same relaxation time.", "The undoped values hang on the overlap, and the coefficient above all on the assumption that electrons and holes have the same relaxation time. At 300, 600 and 900 K the two sets disagree even in its sign, so the bands alone don't settle it.", "No doping that was calculated gives the coefficient the carriers' own sign, so they have no power factor."]}, "run_times": {"this_property": ["r²SCAN+SOC single point with band energies, 10 runs (10 atoms, 400 k-points): from 10 s (bands at 9 k-points) to 22 s (bands at 126 k-points) on 16 vCPUs (AMD EPYC), summing to 2.6 min.", "Gaussian-process model of a hybrid's correction to the bands, 5 runs: 1 s each on 4 vCPUs (Intel Xeon), summing to 5 s.", "HSE06+SOC single point with band energies, 4 runs (10 atoms, 45 k-points, light settings): from 3.3 min (bands at 13 k-points) to 5.8 min (bands at 18 k-points) on 16 vCPUs (AMD EPYC), summing to 18 min.", "BoltzTraP2, band interpolation and Boltzmann transport (10 atoms, 19 bands, 742 irreducible k-points): 26 s on 4 vCPUs (Intel Xeon).", "BoltzTraP2, band interpolation and search for valleys (10 atoms, 19 bands, 742 irreducible k-points): 17 s on 4 vCPUs (Intel Xeon).", "Together these used 5.4 vCPU-hours."]}}